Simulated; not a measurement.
{"formula": "Sr4(CN2)N2", "space_group": "Pnma", "property": "Seebeck coefficient against doping and temperature", "of": {"carriers": "holes"}, "method": {"name": "Boltzmann equation at a constant relaxation time, on HSE06's bands with spin–orbit coupling, as our own script fitted them to its levels and r²SCAN's", "program": "The DFT code and BoltzTraP2 26.3.1", "known_error": "In our only tests with gaps over 1 eV in r²SCAN, on three oxides and TiCoSb, whose gaps reach 2.2 eV, it fell short of all 14 measured coefficients, typically by a third."}, "notes": ["BoltzTraP2 interpolated the bands from 89 k-points that symmetry leaves distinct, and misses further points near the edges by about 2 meV.", "Each mass is that of one parabolic band with as many holes and the same conductivity or Seebeck coefficient.", "While one sign of carrier conducts, the coefficient depends on how the relaxation time changes with energy, and not on its length. The second set of values has scattering in proportion to the density of states, which in doped crystals missed measurements by more, nearly always falling short, and sometimes had the wrong sign.", "Doping only moves the Fermi level in the static crystal's bands, which is crude at 10²¹ per cm³. Phonon drag and polarons are left out, and whether the crystal can be so doped or so heated isn't calculated.", "The remaining notes are on the crystal's structure and ground state.", "The gap in r²SCAN is typically 20 to 30% too narrow, by our tests."], "caution": "Some of these results are doubtful; see the notes after them.", "structure": {"cell": {"a": 12.27, "b": 3.815, "c": 14.417}, "sites": [["Sr", "4c", 0.0946, 0.25, 0.185], ["Sr", "4c", 0.1591, 0.25, 0.7607], ["Sr", "4c", 0.3752, 0.25, 0.4674], ["Sr", "4c", 0.3866, 0.25, 0.9028], ["C", "4c", 0.3515, 0.25, 0.097], ["N", "4c", 0.013, 0.25, 0.8795], ["N", "4c", 0.2204, 0.25, 0.3302], ["N", "4c", 0.2598, 0.25, 0.0622], ["N", "4c", 0.4448, 0.25, 0.1298]], "relaxed_in": "r²SCAN", "starting_structure": "a measured one from the Crystallography Open Database"}, "values": {"net_doping_per_cm3": [1e+18, 1e+19, 1e+20, 1e+21], "seebeck_coefficient_microvolt_per_K": {"300 K": [700, 501, 303, 102], "600 K": [761, 562, 364, 168], "900 K": [815, 616, 418, 224]}, "seebeck_coefficient_with_scattering_by_density_of_states_microvolt_per_K": {"300 K": [676, 477, 279, 77], "600 K": [732, 533, 334, 134], "900 K": [780, 581, 383, 187]}, "seebeck_coefficient_by_axis_microvolt_per_K": {"a": {"300 K": [694, 496, 296, 90], "600 K": [738, 539, 340, 137], "900 K": [772, 574, 375, 174]}, "b": {"300 K": [718, 520, 322, 131], "600 K": [807, 608, 411, 222], "900 K": [883, 685, 488, 297]}, "c": {"300 K": [742, 544, 352, 215], "600 K": [863, 664, 466, 271], "900 K": [884, 686, 487, 287]}}, "conductivity_over_relaxation_time_1e18_per_ohm_m_s": {"300 K": [0.0053, 0.053, 0.52, 4.3], "600 K": [0.003, 0.03, 0.3, 2.5], "900 K": [0.002, 0.02, 0.2, 1.8]}, "conductivity_over_relaxation_time_by_axis_1e18_per_ohm_m_s": {"a": {"300 K": [0.013, 0.13, 1.2, 9.9], "600 K": [0.0065, 0.065, 0.64, 5.1], "900 K": [0.0037, 0.037, 0.36, 3.1]}, "b": {"300 K": [0.0027, 0.027, 0.27, 2.4], "600 K": [0.002, 0.02, 0.19, 1.8], "900 K": [0.0017, 0.017, 0.17, 1.6]}, "c": {"300 K": [0.0005, 0.005, 0.049, 0.46], "600 K": [0.00058, 0.0058, 0.058, 0.61], "900 K": [0.00058, 0.0058, 0.058, 0.58]}}, "fermi_level_below_the_valence_band_top_eV": {"300 K": [-0.16, -0.1, -0.04, 0.04], "600 K": [-0.38, -0.26, -0.14, -0.01], "900 K": [-0.62, -0.44, -0.26, -0.07]}, "conductivity_mass_in_electron_masses": {"300 K": [5.3, 5.3, 5.4, 6.6], "600 K": [9.3, 9.3, 9.5, 11], "900 K": [14, 14, 14, 16]}, "seebeck_mass_in_electron_masses": {"300 K": [4.9, 4.9, 4.8, 3.7], "600 K": [4.0, 4.0, 3.9, 3.6], "900 K": [4.0, 4.0, 4.0, 3.9]}, "highest_power_factor_over_relaxation_time_1e10_W_per_m_K2_s": {"300 K": 6.6, "600 K": 7.3, "900 K": 8.9}, "doping_at_that_power_factor_per_cm3": {"300 K": 4e+20, "600 K": 7e+20, "900 K": 1e+21}, "seebeck_coefficient_at_that_power_factor_microvolt_per_K": {"300 K": 186, "600 K": 197, "900 K": 224}, "gap_of_these_bands_eV": 2.14}, "ground_state": {"method": "r²SCAN", "program": "dft", "energy_above_hull_meV_per_atom": 0, "magnetic_order": "none"}, "notes_on_the_results": {"notes": ["The holes are so heavy that they may hop rather than move in bands, which the calculation assumes.", "The bands are r²SCAN's, corrected by a fit to HSE06's own levels at 34 k-points. Near the edges the fit misses a point that is left out of it by about 6 meV, on average.", "The bands have a gap of 2.14 eV, against a gap of 1.53 eV in r²SCAN with spin–orbit coupling.", "Within 0.3 eV of their top, the valence bands have maxima at the zone-boundary point k = (0, 0.5, 0.5) (one valley, shared by 2 bands), at a point near k = (0, 0.34, 0) (2 valleys, 0.13 eV lower), at a point near k = (0.5, 0.4, 0) (2 valleys, 0.13 eV lower), at the zone-boundary point k = (0, 0, 0.5) (one valley, 0.15 eV lower) and further off at other points. Here k is in the reciprocal axes of the conventional cell. Near the valence band's top the fit misses one of HSE06's own levels by 27 meV, so a valley there may be only the fit's, and the holes' masses and coefficients may be well off. Valleys with a barrier of under 15 meV between them count as one.", "The values without an axis are for grains of all orientations side by side. It can conduct under 5% as well along c as it does at best, so the coefficient there is of little use.", "The highest power factor is sought among the dopings of 10¹⁷ to 10²¹ per cm³ that give the coefficient the carriers' own sign, and leave the Fermi level within 0.5 eV of the gap. At 900 K it is still rising at one of those limits."]}, "run_times": {"this_property": ["r²SCAN+SOC single point with band energies, 7 runs (36 atoms, 12 k-points): from 27 s (bands at 4 k-points) to 96 s (bands at 39 k-points) on 16 vCPUs (AMD EPYC), summing to 6.1 min.", "Gaussian-process model of a hybrid's correction to the bands, 3 runs: 1 to 2 s each on 4 vCPUs (AMD EPYC), summing to 5 s.", "HSE06+SOC single point with band energies, 5 runs (36 atoms, 6 k-points, bands at 6 k-points, light settings): 1.9 to 2.5 min each on 32 vCPUs, summing to 11 min.", "BoltzTraP2, band interpolation and Boltzmann transport (36 atoms, 29 bands, 89 irreducible k-points): 4 s on 4 vCPUs (AMD EPYC).", "BoltzTraP2, band interpolation and search for valleys (36 atoms, 29 bands, 89 irreducible k-points): 3 s on 4 vCPUs (AMD EPYC).", "Together these used 7.6 vCPU-hours."]}}